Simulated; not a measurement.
{"fragment": "C6H6", "formula": "C6H6", "covered_by": "Si*, 18 in the cell, or 14.5 a nm²", "abbreviations": {"C6H6": "benzene, C6H6"}, "face": "tetragonal WSi₂(112)", "about": "Part of a network of reactions for the thermal atomic layer deposition of WSi2 on itself. The slab was cut from the crystal at rev-vdW-DF2's lattice (a = 3.226, c = 7.858 Å), and is 8.4 Å thick, with its lowest 57% of atoms held and Si outermost. In rev-vdW-DF2 it had the lowest surface energy of 19 endings of 9 low-index faces that aren't polar, each in its smallest cell, at chemical potentials midway between those of the film's equilibria with its two neighbouring solids. In rev-vdW-DF2's tests of this slab with Cl, CO and an adatom, a finer k-mesh than the energies' moved an energy of adsorption by up to 0.005 eV (0.3%), a wider cell (where the site was the same) by 0.04 eV (2.4%), and more held layers by 0.09 eV (5.5%), where the percentages are of those energies' mean size. Its outer atoms shift off their symmetric places, in patterns that lie within 0.02 eV a cell of one another. The film is taken to be this form of the crystal, though it may grow in another, or be amorphous.", "method": "Plane-wave PAW DFT in our DFT code. rev-vdW-DF2 made the structures and vibrations, from starts that learned potentials proposed, and r²SCAN+rVV10, optB88-vdW and RPBE are single points on those structures. optB88-vdW is close kin to rev-vdW-DF2, so their agreement shows little. RPBE has no dispersion, so it binds large fragments too weakly, to the slab and to each other. A star marks what is adsorbed. Energies are electronic, with no zero-point energy unless they say so. PET-MAD ran with D3 dispersion. The slab is W24Si60, with its lowest 48 atoms held, in a cell of 1.24 nm² by 27.5 Å, with a dipole correction. Its k-mesh is 2×2 shifted for structures and 3×3 for energies, which are extrapolated from a Gaussian smearing of 0.2 eV. Each energy had a search for lower electronic states. rev-vdW-DF2's also tested for a magnet, and the other methods have spin only where it found one. In a bond or a structure the slab's atoms are marked (s) and the layer's (l), and z is from the slab's highest atom under the layer alone. Atoms count as bonded within 1.22 times the sum of their covalent radii plus 0.1 Å, and hollows of different stacking aren't told apart. Wavenumbers are with the slab held still, so by the reduced mass the stretch of a bond to one of its atoms is too low, by up to about half where that atom is much the lighter. The layer is held still too, so the stretch of a heavy atom's bond to one of its light atoms can be several times too low. The layer serves as the surface. Its atoms stay near their places in the lowest arrangement found in which all touch the slab, and none of the slab's moves by over about 1.8 Å. Each energy is taken against that layer alone. Whatever the equation names is added to the whole layer. Whether such a layer would form, or last at a process's temperature, isn't tested here.", "the_layer_alone_in_rev-vdW-DF2": {"copies_by_their_bonds": {"Si to 1 Si": 7, "Si to 2 Si and 1 W": 6, "Si to 2 Si": 2, "Si to 1 Si and 1 W": 1, "Si to 3 Si and 1 W": 1, "Si to 3 Si": 1}, "contacts_of_bonding_length_between_copies": {"Si–Si": 27}, "it_rebuilds_the_face": "It moves atoms of the slab by up to about 1.4 Å."}, "known_errors": ["Against 9 binding energies of H, O and small molecules on Ru, Rh and Ir, derived from measurements, the mean absolute error was 0.33 eV (29% of the mean size) in rev-vdW-DF2, 0.49 (43%) in r²SCAN+rVV10, 0.33 (29%) in optB88-vdW and 0.29 (25%) in RPBE. In rev-vdW-DF2, all of them were too strong. RPBE's error is mostly that of NH₃ and two alkanes, which it binds too weakly or not at all. In rev-vdW-DF2, 7 differences between them of over 0.2 eV (0.61 on average) were 25% off, and 100% had the right sign. So rev-vdW-DF2 missed our pass mark (0.2 eV and 25%, with differences under 50% off and 85% right in sign). Trends between faces are barely tested. No measured case had a halogen, a precursor or a large ligand, or was on Mo or a compound.", "That check is of clean faces. Among spectators only two values were checked, water's binding among O on Ru and CO's barrier to burning among O on Rh (with 0.44 of a layer, against the measured 0.5), and the mean absolute error was 0.18 eV (20% of the mean size) in rev-vdW-DF2, 0.33 (37%) in r²SCAN+rVV10, 0.18 (21%) in optB88-vdW and 0.27 (30%) in RPBE. These are too few for a pass.", "A lower arrangement may exist. A fragment that is no step's reactant has seldom had such a start.", "Of 161 random states and tops on covered faces, a search twice as long from another seed found one lower by over 0.1 eV for 29 (18%), by 1.12 eV at most, and only a higher one for 25. It found one for 1 of the 2 that had none.", "In 14 random cases with no spin in the narrower cells, VASP's r²SCAN+rVV10 gave the saddles' heights over their two ends within 0.008 eV of this program's on average (1.0% of their mean size), and 0.04 eV at worst."], "search": "The learned potential PET-MAD relaxed 112 starts, and then 96 changes to the lowest. Another learned potential relaxed the lowest again, with more starts. DFT relaxed 4 of the proposed structures.", "reaction": "C6H6(g) → C6H6*", "its_energy_eV": {"clean": {"rev-vdW-DF2": -0.99, "r²SCAN+rVV10": -1.11, "optB88-vdW": -0.99, "RPBE": 0.11}}, "in_rev-vdW-DF2": {"bonded": "C to 1 Si (×2)", "bonded_on_the_clean_face": "C to 1 Si (×2)", "bonds_to_the_slab_Å": {"C3–Si(l)": [1.98], "C9–Si(l)": [1.97]}, "own_bonds_Å": {"C1–C3": 1.5, "C3–C5": 1.5, "C5–C7": 1.35, "C7–C9": 1.5, "C1–C11": 1.35, "C9–C11": 1.5}, "bader_charge_e": -1.09, "bader_charges_e": {"C1": -0.06, "C3": -0.54, "C5": -0.05, "C7": -0.05, "C9": -0.54, "C11": -0.05}, "work_function_eV": {"the_layer_alone": 4.77, "with_it": 4.4}, "structure_Å": "C1 0.00 0.00 4.55; H2 -0.87 -0.61 4.80; C3 -0.20 1.27 3.78; H4 -1.25 1.61 3.79; C5 0.78 2.32 4.19; H6 0.46 3.36 4.20; C7 2.03 1.95 4.52; H8 2.79 2.68 4.80; C9 2.40 0.50 4.47; H10 3.34 0.27 4.98; C11 1.25 -0.37 4.89; H12 1.46 -1.29 5.43; Si(l) 0.29 0.63 1.96; Si(l) 2.50 -0.03 2.58"}, "doubts": ["Some of these results are doubtful; see the notes after them."], "notes_on_the_results": {"doubts": ["In rev-vdW-DF2 1 of 4 starts of C6H6* didn't stay as they were. The lowest of those moved an atom of the surface by 1.8 Å, 0.60 eV above the given state."]}, "run_times": ["a search for a fragment's layers with the learned potential PET-MAD (113 atoms): 3,032 s on 16 vCPUs (AMD EPYC).", "anneals by molecular dynamics, and relaxations with a learned potential, and not DFT (102 atoms): 103 s on one shared H100.", "relaxations with a learned potential, and not DFT, 2 runs (102 to 114 atoms): 2 to 31 s each on one shared H100.", "rev-vdW-DF2 relaxation of a slab in our DFT code, 9 runs (102 to 114 atoms): 54 to 413 s each on 16 vCPUs (AMD EPYC).", "rev-vdW-DF2 single point on a slab in our DFT code, with a search for lower electronic states, 4 runs (102 to 114 atoms): 28 to 541 s each on 16 vCPUs (AMD EPYC).", "a search for a fragment's poses with the learned potential PET-MAD (114 atoms): 921 s on 16 vCPUs (Intel Xeon).", "r²SCAN+rVV10 single point on a slab in our DFT code, with a search for lower electronic states, 2 runs (102 to 114 atoms): 118 to 154 s each on 16 vCPUs (AMD EPYC).", "optB88-vdW single point on a slab in our DFT code, with a search for lower electronic states, 2 runs (102 to 114 atoms): 45 s each on 16 vCPUs (AMD EPYC).", "RPBE single point on a slab in our DFT code, with a search for lower electronic states, 2 runs (102 to 114 atoms): 51 to 53 s each on 16 vCPUs (AMD EPYC, Intel Xeon).", "rev-vdW-DF2 force constants of an adsorbate by finite differences in our DFT code, 2 runs (114 atoms): 693 to 800 s each on 16 vCPUs (AMD EPYC)."]}